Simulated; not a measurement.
{"formula": "Ir3Sn4", "space_group": "R-3m", "property": "relaxed structure and formation energy", "method": {"name": "r²SCAN", "program": "our DFT code", "known_error": "On alloys and other crystals with few anions or none in our tests, it missed measured formation enthalpies by 0.05 eV per atom and volumes by 1.5% on average. Its competing phases and elements may have used any of our builds. Put on one zero, their energies agreed within 0.13 meV per atom in nine of ten, but about one magnetic run in fifty ended in another state."}, "notes": ["A learned potential took the relaxation's first steps, and DFT finished it. No distortion of lower symmetry was looked for, except any that an order of spins or orbitals brings, so the crystal may be unstable against one.", "The values with spin–orbit coupling rest on a further run, with no atom moved. All the others leave it out. In our tests on six compounds, our DFT code and VASP differed by 0.01 eV per atom on average in the coupling's effect on the formation energy.", "The hull is built from a list of measured and predicted phases of these elements, in the same method. Most of those were relaxed by a learned potential and then loosely by DFT, which in a few left the potential's cell as it was.", "In our tests the cohesive energies of 22 transition metals missed by 0.4 eV per atom on average, and a compound carries its elements' errors in proportion.", "The states at the Fermi level are averaged over about 0.1 eV.", "A label such as Ir1 counts that element's sites, in the structure's order.", "The formation energy is relative to fcc Ir and grey Sn.", "r²SCAN puts grey tin, the reference for Sn, about 0.1 eV per atom too far below white tin, the metal (against the real difference in Mehl et al., arXiv:2010.07168). So a metal's formation energy can be about 0.1 eV too high for each Sn atom, as our fit to measured intermetallics also finds, with a wide scatter. That changes its energy above the hull only where elemental Sn is a competing phase."], "values": {"formation_energy_eV_per_atom": -0.242, "energy_above_hull_meV_per_atom": 30, "cohesive_energy_eV_per_atom": 5.16, "band_gap_eV": 0.0, "states_at_fermi_level_per_eV_per_atom": 0.38, "unenhanced_sommerfeld_coefficient_mJ_per_K2_per_mol_of_atoms": 0.88, "density_g_per_cm3": 12.27, "volume_Å3_per_atom": 20.33, "magnetic_order": "none", "formation_energy_with_spin_orbit_eV_per_atom": -0.224, "band_gap_with_spin_orbit_eV": 0.0, "states_at_fermi_level_with_spin_orbit_per_eV_per_atom": 0.42, "dimensions_of_bonding": 3, "is_polar": false, "nearest_neighbours_Å": {"Ir–Sn": 2.64}, "neighbours": {"Ir1": "6 Sn at 2.73 Å and 2 Ir at 2.75 Å", "Ir2": "7 Sn (3 at 2.64, 3 at 2.82 and 1 at 2.88 Å) and 1 Ir at 2.75 Å", "Sn1": "4 Ir (3 at 2.64 and 1 at 2.88 Å) and 3 Sn at 3.01 Å", "Sn2": "6 Ir (3 at 2.73 and 3 at 2.82 Å)"}, "lowest_mixture_of_other_formulas": [{"formula": "IrSn", "space_group": "P6_3/mmc", "share_of_atoms": 0.571, "formation_energy_eV_per_atom": -0.253, "structure_is_from": "the Materials Project"}, {"formula": "IrSn2", "space_group": "Fm-3m", "share_of_atoms": 0.429, "formation_energy_eV_per_atom": -0.298, "structure_is_from": "the Materials Project"}], "energy_above_that_mixture_meV_per_atom": 30}, "structure": {"cell": {"a": 4.168, "c": 28.382}, "sites": [["Ir", "3a", 0, 0, 0], ["Ir", "6c", 0, 0, 0.097], ["Sn", "6c", 0, 0, 0.1985], ["Sn", "6c", 0, 0, 0.3788]], "relaxed_in": "r²SCAN", "before_relaxation": {"source": "a calculated one from the Alexandria database", "space_group": "R-3m", "cell": {"a": 4.21, "c": 28.551}, "sites": [["Ir", "3a", 0, 0, 0], ["Ir", "6c", 0, 0, 0.0963], ["Sn", "6c", 0, 0, 0.1988], ["Sn", "6c", 0, 0, 0.3791]]}}, "notes_on_the_results": {"notes": ["Learned potentials relaxed some other structures of this formula and put them higher, and DFT didn't calculate them. The nearest is in space group Pnma, and is estimated to lie about 85 meV per atom higher.", "The relaxed crystal is itself among the listed phases, one from Alexandria.", "No lower state came from starting with parallel spins."]}, "run_times": {"relaxation_and_ground_state": ["The learned potential PET-MAD, first guess at the structure, which DFT may not use (7 atoms): 17 s on 4 vCPUs (AMD EPYC).", "Our DFT code, r²SCAN single point, 5 runs (7 atoms): from 8 s to 13 s (both of those: 338 k-points, spin-polarised, light settings) on 4 vCPUs (AMD EPYC), summing to 49 s.", "Our DFT code, r²SCAN relaxation (7 atoms, 338 k-points, 6 steps): 19 s on 4 vCPUs (AMD EPYC).", "Our DFT code, r²SCAN single point with band energies (7 atoms, 392 k-points, bands at 180 k-points): 26 s on 4 vCPUs (AMD EPYC).", "Our DFT code, r²SCAN single point with density of states (7 atoms, 121 k-points, 968-point k-mesh for the density of states): 15 s on 4 vCPUs (AMD EPYC).", "Our DFT code, r²SCAN+SOC single point with density of states (7 atoms, 121 k-points, 968-point k-mesh for the density of states): 13 s on 16 vCPUs (AMD EPYC).", "Together these used 12 vCPU-minutes."]}}